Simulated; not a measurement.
{"formula": "Y6Mg5Sb", "space_group": "Cmmm", "property": "Mössbauer parameters", "of": {"nucleus": "121Sb"}, "method": {"name": "r²SCAN", "program": "dft", "known_error": "In our tests its isomer shifts missed 16 measured ones by 0.5 mm/s on average, and its quadrupole couplings missed 83 measured ones of various elements, three of them Sb's, by 10% in the median."}, "notes": ["The parameters are for atoms at rest. Velocities are for the γ ray of 37.13 keV. The coupling is eQVzz, for the ground level's tabulated quadrupole moment Q of −543 mb (Stone, IAEA, INDC(NDS)-0833, 2021).", "The isomer shift is against InSb, from the density at the nucleus by a straight line that is fitted to the measured shifts of 16 sites. In our tests that line put InSb itself at +0.47 mm/s, and not at zero. How well it ranks similar crystals hasn't been tested.", "Spin–orbit coupling is left out, which can move the gradients at and beside Sb. In our tests it moved some heavy elements' by next to nothing, and Bi's in Bi₂Se₃ by over half."], "values": {"sites": {"Sb": {"isomer_shift_mm_per_s": 1.26, "quadrupole_coupling_mm_per_s": -1.21, "Vzz_1e21_V_per_m2": 2.77, "asymmetry": 0.4, "Vzz_axis": "along c"}}}, "structure": {"cell": {"a": 5.37, "b": 16.169, "c": 7.479}, "sites": [["Y", "4k", 0, 0, 0.254], ["Y", "8n", 0, 0.3347, 0.2476], ["Mg", "2b", 0.5, 0, 0], ["Mg", "4i", 0, 0.1651, 0], ["Mg", "4j", 0, 0.1761, 0.5], ["Sb", "2c", 0.5, 0, 0.5]], "relaxed_in": "r²SCAN", "starting_structure": "a calculated one from the Alexandria database"}, "ground_state": {"method": "r²SCAN", "program": "dft", "energy_above_hull_meV_per_atom": 41, "magnetic_order": "none"}, "notes_on_the_results": {"notes": ["By Löwdin's projections, Sb's valence shell holds 1.56 s and 3.99 p electrons, of which the p orbital along the axis of Vzz holds 1.31 electrons, and the two across it 1.34 each on average. These counts move charge from anions to cations, so they compare only between sites with like neighbours, and to about 0.03 electron. In our tests an imbalance of under 0.2 electron followed the gradient poorly. In a few test crystals an s electron was worth about −19 mm/s of shift, and a p electron +1."]}, "run_times": {"this_property": ["r²SCAN single point with electric field gradients, 2 runs (12 atoms): 9 s (270 k-points) and 15 s (576 k-points) on 16 vCPUs (AMD EPYC).", "r²SCAN single point (12 atoms, 270 k-points): 11 s on 16 vCPUs (AMD EPYC).", "Together these used 9.3 vCPU-minutes."]}}